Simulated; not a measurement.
{"formula": "LiV3O8", "space_group": "P2_1/m", "property": "the optical frequencies, with the atoms that move in each", "method": {"name": "lattice dynamics at Γ, starting from the crystal as relaxed in revPBE", "program": "our DFT code", "run_in": "revPBE", "as_run": ["Our DFT code calculated the vibrations at Γ by perturbation theory in revPBE, for the relaxed crystal."], "in_general": "The harmonic frequencies at the zone centre of the primitive cell are calculated in the ground state's own method and magnetic order, for a metal or an insulator. They leave out the longitudinal shift, anharmonicity and the rest of the zone, so they can't show that a crystal is stable. Against 15 or more crystals' measurements, r²SCAN's and HSE06's highest frequency was typically 2 or 3% off, more if soft. Our DFT code gives the force constants, or VASP the forces on displaced atoms, from which our own scripts take them. The scripts impose the crystal's symmetry and the acoustic sum rule, and find the modes.", "caveats": ["An imaginary frequency means that in revPBE the crystal would distort along that vibration."]}, "notes": ["Our DFT code calculated the vibrations at Γ by perturbation theory in revPBE, for the relaxed crystal."], "caution": "Some of these results are doubtful; see the notes after them.", "values": {"lowest_optical_vibration_at_Γ_in_cm⁻¹": -74, "highest_vibration_at_Γ_without_the_longitudinal_shift_in_cm⁻¹": 1018}, "structure": {"cell": {"a": 7.167, "b": 3.589, "c": 12.024, "beta": 104.91}, "sites": [["Li", "2e", 0.1789, 0.25, 0.1838], ["V", "2e", 0.6877, 0.25, 0.0372], ["V", "2e", 0.7292, 0.25, 0.3111], ["V", "2e", 0.8829, 0.25, 0.5835], ["O", "2e", 0.045, 0.25, 0.4261], ["O", "2e", 0.1866, 0.25, 0.6739], ["O", "2e", 0.3988, 0.25, 0.9615], ["O", "2e", 0.5092, 0.25, 0.2355], ["O", "2e", 0.6891, 0.25, 0.459], ["O", "2e", 0.7899, 0.25, 0.6931], ["O", "2e", 0.8104, 0.25, 0.9403], ["O", "2e", 0.8511, 0.25, 0.1712]], "relaxed_in": "revPBE", "starting_structure": "a calculated one from the Materials Project"}, "notes_on_the_results": {"notes": ["Optical vibrations at Γ in cm⁻¹, each with the element that has the largest share of its kinetic energy: 74i (95% Li), 74i (89% Li), 24i (79% V), 22 (73% V), 60 (42% O), 61 (61% O), 75 (59% V), 93 (51% V), 99 (61% Li), 101 (53% Li), 117 (76% V), 129 (49% V), 133 (44% O), 152 (50% Li), 155 (59% V), 163 (51% Li), 182 (43% V), 190 (72% O), 190 (57% O), 191 (46% O), 203 (63% O), 212 (56% O), 231 (60% O), 234 (97% O), 237 (79% O), 238 (88% O), 240 (80% O), 248 (77% O), 250 (76% O), 253 (77% O), 257 (85% O), 269 (74% O), 270 (74% O), 275 (72% O), 279 (84% O), 290 (65% O), 294 (96% O), 302 (92% O), 305 (90% O), 305 (81% O), 310 (74% O), 365 (84% O), 369 (86% O), 410 (98% O), 411 (95% O), 420 (88% O), 442 (98% O), 448 (84% O), 456 (89% O), 464 (77% O), 476 (85% O), 478 (84% O), 511 (100% O), 529 (74% O), 562 (69% O), 563 (99% O), 577 (68% O), 599 (99% O), 699 (85% O), 700 (97% O), 701 (79% O), 786 (74% O), 802 (82% O), 930 (74% O), 949 (75% O), 966 (74% O), 969 (75% O), 1006 (74% O), 1018 (74% O). In a polar crystal these are the transverse frequencies.", "An imaginary frequency means that in revPBE the crystal would distort along that vibration. Moving the atoms along the vibration at 74i cm⁻¹ would lower the space group to P-1.", "With an imaginary vibration, no element's frequency in step with its copies is given, nor the root mean square of all."]}, "run_times": {"this_calculation": ["Our DFT code, revPBE DFPT Γ-point phonons with their ground state (24 atoms, 48 k-points): 59 s on 16 vCPUs (Intel Xeon)."]}}